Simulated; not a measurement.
{"formula": "Pt15Zn4Sn", "space_group": "P4/mmm", "property": "plasma frequency and Fermi velocity", "method": {"name": "r²SCAN", "program": "The DFT code and BoltzTraP2 26.3.1", "known_error": "In our tests on 28 metals, its plasma frequencies missed the measured ones by 13% in the median and were mostly too high, most of all in the magnets Fe and FeSn, at 1.7 and 2.6 times the measured."}, "notes": ["BoltzTraP2 interpolated the bands from 1197 irreducible k-points. The sums over the Fermi surface are at 300 K, without spin–orbit coupling. The plasma frequency is Drude's, unscreened. All electrons are taken to have one mean free path λ, which isn't calculated. Correlations that make electrons heavier are left out."], "values": {"plasma_frequency_eV": 4.18, "rms_fermi_velocity_1e5_m_per_s": 3.58, "resistivity_times_mean_free_path_1e-16_ohm_m2": 11.3, "lowest_plasma_frequency_eV": 2.84, "highest_plasma_frequency_eV": 4.71, "resistivity_times_mean_free_path_along_best_axis_1e-16_ohm_m2": 9.02, "resistivity_times_mean_free_path_along_worst_axis_1e-16_ohm_m2": 22.3}, "structure": {"cell": {"a": 3.923, "c": 19.596}, "sites": [["Pt", "1a", 0, 0, 0], ["Pt", "2e", 0, 0.5, 0.5], ["Pt", "2g", 0, 0, 0.2045], ["Pt", "2g", 0, 0, 0.4014], ["Pt", "4i", 0, 0.5, 0.1063], ["Pt", "4i", 0, 0.5, 0.303], ["Zn", "2h", 0.5, 0.5, 0.2052], ["Zn", "2h", 0.5, 0.5, 0.4013], ["Sn", "1c", 0.5, 0.5, 0]], "relaxed_in": "r²SCAN", "starting_structure": "a calculated one from the Alexandria database"}, "ground_state": {"method": "r²SCAN", "program": "dft", "energy_above_hull_meV_per_atom": 4, "magnetic_order": "none"}, "notes_on_the_results": {"notes": ["The plasma frequency is 4.71 eV in the ab plane and 2.84 along c, with a root mean square of 4.18. On their own k-mesh, these sums have 0.79 states per eV and atom at the Fermi level.", "The resistivity times λ is 9.02 × 10⁻¹⁶ Ω m² in the ab plane and 22.3 along c, with a harmonic mean of 11.3."]}, "run_times": {"this_property": ["r²SCAN single point with band energies, 11 runs (20 atoms, 144 k-points): from 11 s (bands at 44 k-points) to 60 s (bands at 320 k-points) on 16 vCPUs, summing to 7.2 min.", "BoltzTraP2, band interpolation and Boltzmann transport, 5 runs (20 atoms, 15 bands): from 5 s (44 irreducible k-points) to 18 s (1,197 irreducible k-points) on 4 vCPUs (AMD EPYC), summing to 42 s.", "Together these used 2.0 vCPU-hours."]}}